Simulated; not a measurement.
{"formula": "Rh2CuSn", "space_group": "Fm-3m", "property": "electron–phonon coupling and superconductivity", "method": {"name": "Harmonic phonons and their coupling to the electrons by linear response in PBEsol, with spin–orbit coupling, and then the isotropic Eliashberg equations, with an assumed μ* of 0.13, the conventional value (arXiv:cond-mat/9604124), which we take at the phonons' root mean square energy", "program": "dft", "known_error": "In our tests on 11 heavy superconductors it gave 0.4 to 3.4 times the measured transition temperatures, and typically 0.8 times."}, "notes": ["The mesh of phonons stands for a supercell 13 Å wide. The electrons' smearing of 0.4 eV, with which the phonons were calculated, can hide a weak charge-density wave. For the sums over the Fermi surface, the phonons and their coupling were interpolated onto a much denser mesh.", "A transition temperature of zero means that none was found down to 0.1 K.", "It's in PBEsol since the DFT code's linear response in r²SCAN doesn't take spin–orbit coupling."], "caution": "Some of these results are doubtful; see the notes after them.", "values": {"electron_phonon_coupling_lambda": 0.1, "lambda_by_the_element_that_moves": {"Rh": 0.05, "Cu": 0.02, "Sn": 0.03}, "three_lowest_branches_share_of_lambda_percent": 54, "most_strongly_coupled_share_of_the_zone_that_gives_half_of_lambda_percent": 34, "superconducting_temperature_K": 0.0, "superconducting_temperature_at_other_mu_star_K": {"0.10": 0, "0.16": 0}, "superconducting_temperature_anisotropic_K": 0.0, "sommerfeld_coefficient_with_phonon_enhancement_mJ_per_K2_per_mol_of_formula_units": 4.4, "states_of_both_spins_at_fermi_level_per_eV_per_atom": 0.42, "plasma_energy_eV": 4.9, "root_mean_square_fermi_speed_1e6_m_per_s": 0.56, "coupling_weighted_logarithmic_mean_phonon_energy_meV": 13, "coupling_weighted_root_mean_square_phonon_energy_meV": 17, "lambda_times_mean_square_phonon_energy_meV2": 28, "phonon_energy_below_which_half_of_lambda_lies_meV": 14, "highest_phonon_energy_meV": 30}, "structure": {"cell": {"a": 6.154}, "sites": [["Rh", "8c", 0.25, 0.25, 0.25], ["Cu", "4a", 0, 0, 0], ["Sn", "4b", 0.5, 0.5, 0.5]], "relaxed_in": "r²SCAN", "starting_structure": "a measured one from the Crystallography Open Database"}, "ground_state": {"method": "r²SCAN", "program": "dft", "energy_above_hull_meV_per_atom": 0, "magnetic_order": "none"}, "notes_on_the_results": {"notes": ["The values aren't for the structure given, but for the one to which it relaxes again in PBEsol without spin–orbit coupling, where its volume is 1.3% smaller.", "With an eighth of the points on the mesh for the Fermi surface, λ comes out 2% higher. The full mesh's density of states is within 3% of the converged one. The phonons' own mesh wasn't refined. The phonons were calculated directly at none of the wavevectors that would double the primitive cell, so an instability there could be missed."]}, "run_times": {"this_property": ["PBEsol single point (4 atoms, 6×6×6 k-mesh): 6 s on 4 vCPUs (AMD EPYC).", "PBEsol relaxation, 2 runs (4 atoms, 4 steps): 6 s (9×9×9 k-mesh) and 13 s (15×15×15 k-mesh) on 4 vCPUs (AMD EPYC).", "PBEsol+SOC DFPT electron–phonon coupling with its ground state, Boltzmann resistivity and Eliashberg equations (4 atoms, 9×9×9 k-mesh, 3×3×3 q-mesh, 22×22×22 fine k- and q-mesh): 22 min on 60 vCPUs (Intel Xeon).", "Together these used 22 vCPU-hours."]}}